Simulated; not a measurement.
{"formula": "SrLaCoO4", "space_group": "Cmcm", "property": "band gap", "method": {"name": "HSE06, without phonons or spin–orbit coupling, but for the values that name the coupling", "program": "dft", "known_error": "In our tests on eight compounds of Cr, Fe, Co or Ni without moments, HSE06's gap was always wider than the measured one, by 0.5 to 2.3 eV, about as much as it lay above plain r²SCAN's."}, "notes": ["If this gap lies between the filled and the empty d levels of Co, HSE06 may overstate it, since in pyrite it sets such levels over 1 eV farther apart than GW does (Zhang and Jiang, 2021, Front. Chem. 9, 747972).", "The change that spin–orbit coupling makes to the gap is from HSE06 made self-consistent with it.", "Coordinates of k are in the reciprocal axes of the conventional cell."], "values": {"band_gap_eV": 2.56, "gap_type": "direct", "valence_top_at": "Γ", "conduction_bottom_at": "Γ", "least_direct_gap_eV": 2.56, "band_gap_with_spin_orbit_eV": 2.56, "least_direct_gap_with_spin_orbit_eV": 2.56}, "structure": {"cell": {"a": 5.366, "b": 12.321, "c": 5.379}, "sites": [["Sr", "4c", 0, 0.1067, 0.25], ["La", "4c", 0, 0.3859, 0.25], ["Co", "4c", 0, 0.7499, 0.25], ["O", "4c", 0, 0.5838, 0.25], ["O", "4c", 0, 0.9069, 0.25], ["O", "8d", 0.25, 0.25, 0]], "relaxed_in": "r²SCAN+U (U = 2.3 eV on Co)", "starting_structure": "a calculated one from the Alexandria database"}, "ground_state": {"method": "r²SCAN+U", "program": "dft", "energy_above_hull_meV_per_atom": 11, "band_gap_eV": 1.29, "magnetic_order": "none"}, "notes_on_the_results": {"notes": ["The conduction bands are as low at the zone-boundary point k = (0, 1, 0), to within 0.01 eV.", "The remaining notes are on the crystal's structure and ground state.", "The crystal's relaxation began in space group Pnma with 28 atoms in the primitive cell, and ended within 0.03 Å of the higher symmetry of space group Cmcm.", "The crystal lies 11 meV per atom above another structure of this formula, one from our own calculations in space group C2/m."]}, "run_times": {"this_property": ["HSE06 single point with band energies, 3 runs (14 atoms): from 26 s (90 k-points, bands at 5 k-points) to 41 s (90 k-points, bands at 2 k-points) on 16 vCPUs (Intel Xeon), summing to 1.7 min.", "r²SCAN single point, 2 runs: 17 s (14 atoms, 200 k-points) and 28 s (28 atoms, 36 k-points) on 4 vCPUs (Intel Xeon).", "r²SCAN single point (28 atoms, 100 k-points): 13 s on 16 vCPUs (Intel Xeon).", "r²SCAN single point with band energies (14 atoms, 144 k-points, bands at 133 k-points): 17 s on 16 vCPUs (Intel Xeon).", "r²SCAN single point with band energies (14 atoms, 144 k-points, bands at 8 k-points): 18 s on 4 vCPUs (Intel Xeon).", "r²SCAN+SOC single point with band energies (14 atoms, 72 k-points, with a search for the band edges over many further k-points): 29 s on 16 vCPUs (Intel Xeon).", "HSE06+SOC single point (14 atoms, 72 k-points): 94 s on 16 vCPUs (AMD EPYC).", "Together these used 72 vCPU-minutes.", "Of these, the runs added for a hybrid functional (methods run: HSE06) used 6.9 vCPU-minutes.", "Of these, the runs added for HSE06 with spin–orbit coupling (methods run: r²SCAN, HSE06, r²SCAN+SOC, HSE06+SOC) used 65 vCPU-minutes.", "A calculation may also rest on runs that weren't added for it."]}}